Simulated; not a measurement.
{"formula": "Ba8Au2Zn", "space_group": "P1", "property": "a calculation that gave no result", "of": {"calculation": "a calculation of field gradients", "settings": {"element": "Au", "spin_orbit": false}}, "method": {"name": "a calculation of field gradients, for the crystal as relaxed in r²SCAN", "program": "dft"}, "caution": "The crystal's structure or ground state is in some doubt; see the notes after the results.", "structure": {"cell": {"a": 7.94, "b": 8.439, "c": 16.467, "alpha": 97.76, "beta": 100.79, "gamma": 95.73}, "sites": [["Ba", "1a", 0, 0, 0], ["Ba", "1a", 0.0043, 0.4945, 0.6188], ["Ba", "1a", 0.3864, 0.8926, 0.5901], ["Ba", "1a", 0.3933, 0.3692, 0.9541], ["Ba", "1a", 0.4235, 0.0555, 0.3665], ["Ba", "1a", 0.4291, 0.5403, 0.2287], ["Ba", "1a", 0.4802, 0.3511, 0.714], ["Ba", "1a", 0.4896, 0.8602, 0.8507], ["Ba", "1a", 0.499, 0.0012, 0.1216], ["Ba", "1a", 0.5081, 0.5057, 0.4901], ["Ba", "1a", 0.8906, 0.3985, 0.085], ["Ba", "1a", 0.8952, 0.8917, 0.464], ["Ba", "1a", 0.9305, 0.5582, 0.8659], ["Ba", "1a", 0.9366, 0.0365, 0.7341], ["Ba", "1a", 0.9672, 0.8521, 0.2216], ["Ba", "1a", 0.9818, 0.3659, 0.3486], ["Au", "1a", 0.1813, 0.1871, 0.1949], ["Au", "1a", 0.2218, 0.7177, 0.3866], ["Au", "1a", 0.6904, 0.686, 0.6919], ["Au", "1a", 0.7315, 0.2152, 0.8845], ["Zn", "1a", 0.214, 0.2127, 0.5215], ["Zn", "1a", 0.6981, 0.7058, 0.0247]], "relaxed_in": "r²SCAN", "starting_structure": "a calculated one from the Alexandria database"}, "ground_state": {"method": "r²SCAN", "program": "dft", "energy_above_hull_meV_per_atom": 60, "magnetic_order": "ferromagnetic", "kind_of_order_is_decided_in_this_method": false}, "notes_on_the_results": {"notes": ["It was stopped before it finished.", "The remaining notes are on the crystal's structure and ground state.", "The crystal's relaxation began in space group Cm with 11 atoms in the primitive cell, and didn't keep that symmetry.", "The magnetic order is undecided, since the orders that were compared may have ended in different structures or states. DFT often gives a metal weak moments that the real one lacks, so this one's may not be real."]}, "run_times": {"this_calculation": ["r²SCAN single point with electric field gradients, unfinished (22 atoms, 210 k-points, spin-polarised, 800 eV cutoff): 5.0 h on 32 vCPUs (Intel Xeon)."]}}